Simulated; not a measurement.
{"title": "CH₃Cl breaking its C–Cl bond, on bare Si(111), with adatoms and rest atoms (2×2)", "sort": "an etchant's dissociation", "process": "chemical etching, by neutral molecules or atoms in a vacuum, with no ions, light or solvent", "equation": "the surface + CH₃Cl(g) → CH₃ (on 1 Si) + Cl (on 1 Si)", "notation": "A star marks an atom that is bound to the rest of the solid, a dot a dangling bond, and (g) one molecule or atom in the gas.", "surface": "bare Si(111), with adatoms and rest atoms (2×2).", "molecules": ["CH₃Cl, chloromethane"], "series": [{"series": "A molecule breaks one of its bonds on a bare surface (the surface: bare Si(111), with adatoms and rest atoms (2×2))", "what_changes": "the etchant", "here": "CH₃Cl"}, {"series": "A molecule breaks one of its bonds on a bare surface (the etchant: CH₃Cl)", "what_changes": "the surface and its site", "here": "bare Si(111), with adatoms and rest atoms (2×2)"}], "method": {"slab": "The slab was cut from the bulk crystal, with 3 bilayers, adatoms on T4 sites and an H-capped back. The lowest bilayer and its H are held. For this record DFT relaxed all but the 36 held atoms of the slab's 87 (Si₇₅H₁₂), in a periodic cell of 13.31 by 13.31 Å at 120° (1.54 nm²) that is 27.5 Å high.", "dft": "Plane-wave PAW DFT, with a cutoff of 510 eV (around which the plane waves fade out), a 2×2 mesh of k-points shifted from Γ by 0.5 and 0.5 of a step, Gaussian smearing of 0.01 eV and a dipole correction. Each gas is one molecule in a box, at the same cutoff. Structures were converged on r²SCAN+rVV10's own forces, to 0.03 eV/Å unless a doubt says otherwise, by our optimiser, in which a learned potential only chooses the next point. Each energy is then a single point with a search for lower electronic states, magnetic ones included. The values in HSE06-D3(BJ), rev-vdW-DF2 and RPBE are such single points on r²SCAN+rVV10's structures, and not those methods' own minima or saddles. RPBE has no dispersion term, so can put a state that dispersion binds, as it does a large adsorbed molecule, far too high.", "search": "Paths were searched with the potential PET-MAD (PET-MAD-S 1.6, learned from r²SCAN without spin), with D3(BJ) added. From 4 choices of reacting atoms it relaxed 113 poses with the bonds half made, tried to climb from 17 of them to saddles, and drove the bonds from 10 other starts, and found 17 paths, repeats included. The choices were of these sorts: with only Cl drawn to Si; with Cl drawn to Si and C to Si. 5 of the lowest paths were then tried in DFT. The record gives one that runs downhill from the gas if there is one, and otherwise the lowest, preferring those without side reactions. Each saddle has a negative curvature in DFT, and was followed down on both sides. A lower path, or another reaction altogether, may exist. Any barrier between the gas and the path's start wasn't searched for in DFT. Beside those counts, a second search from 40 new starts, with another learned potential, offered DFT no further path. The lowest product was sought from poses of the whole gas, and then by 387 relaxations in another learned potential, with the fragments set down at random sites or as in like cases' products. DFT relaxed 4 of the forms that those searches gave, and 1 more, built by rule from this or like cases' products. The times that are listed leave out those searches' runs on the potentials.", "zero_point_terms": "They are harmonic, from the vibrations of 11 atoms at and around the reacting bonds, with all the others held.", "warnings": "The optimiser's points go through the program's interface for dynamics, which can warn of a trajectory's energy whenever the search jumps to an unrelated structure. A real change of electronic state at a given structure shows against its single point, and is then listed as a doubt."}, "known_errors": ["This sort of step hasn't been checked against measurements. Where 17 saddles from the same search were set against experiments, mostly for small molecules on silicon and metals, r²SCAN+rVV10's energy from the gas was off by 0.38 eV on average (70% of their mean size), and too low in 16.", "In a random 44 steps with a whole barrier, a harder search from another seed moved that by a mean 0.04 eV (3%), and lowered no highest saddle by over 0.05 eV, but in two it found only a barrier 0.3 or 0.5 eV (5 or 48%) higher. Of eight with a partial or stray path, it lowered one by 1.05 eV (75% of those barriers' mean). Of 11 with no barrier, it gave a saddle in one. ", "Energies are electronic ones, extrapolated to no smearing, with no zero-point, thermal or entropy terms and no spin–orbit coupling. They hold for this slab and coverage, and the slab's size wasn't varied for this case.", "The usual search tries only some starts, at nearby pairs of sites, so for a dissociation it can miss a much easier route, such as an attack from another side or by a farther atom."], "doubts": ["Some of these results are doubtful; see the notes after them."], "reacting_bonds": {"mechanism_searched": "One C–Cl bond parts. The halves were drawn towards open atoms of the surface, but are free to end anywhere, or to part further.", "site_and_mechanism": "with only Cl drawn to Si", "bonds_to_break": ["Cl92–C88"], "pairs_that_the_search_drew_together": ["Si73–Cl92"]}, "outcome": "One saddle was found on the path. The lowest product found with no other bond of the gas parted is another form of CH₃ (on 1 Si) + Cl (on 1 Si), which leaves two unpaired electrons on the surface.", "values": [{"quantity": "barrier", "definition": "The energy of the saddle less that of the adsorbed complex. The path itself starts 0.06 eV above the latter, and no barrier between those two was calculated.", "eV": {"r²SCAN+rVV10": 0.4, "HSE06-D3(BJ)": 0.44, "rev-vdW-DF2": 0.42, "RPBE": 0.41}, "agreement": "The slab's 3 methods with dispersion span 0.04 eV, or 10% of r²SCAN+rVV10's value.", "zero_point_term_to_add_eV": {"r²SCAN+rVV10": -0.02}}, {"quantity": "saddle's energy from the gas", "definition": "The energy of the saddle less that of the reactants apart. It's negative where the saddle lies below the gas's level.", "eV": {"r²SCAN+rVV10": 0.03, "HSE06-D3(BJ)": 0.02, "rev-vdW-DF2": 0.06, "RPBE": 0.54}, "agreement": "The slab's 3 methods with dispersion agree on the sign, and span 0.04 eV.", "zero_point_term_to_add_eV": {"r²SCAN+rVV10": 0.0}}, {"quantity": "reverse barrier", "definition": "The energy of the saddle less that of the path's end.", "eV": {"r²SCAN+rVV10": 3.47, "HSE06-D3(BJ)": 3.53, "rev-vdW-DF2": 3.18, "RPBE": 3.3}, "agreement": "The slab's 3 methods with dispersion span 0.35 eV, or 10% of r²SCAN+rVV10's value.", "zero_point_term_to_add_eV": {"r²SCAN+rVV10": -0.02}}, {"quantity": "largest rise", "definition": "Each method's own largest rise from one state to a later one, between the reactants and the products, among the states that it calculated. In r²SCAN+rVV10 it's from the adsorbed complex to the saddle.", "eV": {"r²SCAN+rVV10": 0.4, "HSE06-D3(BJ)": 0.44, "rev-vdW-DF2": 0.42, "RPBE": 0.54}, "agreement": "The slab's 3 methods with dispersion span 0.04 eV, or 10% of r²SCAN+rVV10's value.", "zero_point_term_to_add_eV": {"r²SCAN+rVV10": -0.02}}, {"quantity": "adsorption energy", "definition": "The energy of the adsorbed complex less that of the reactants apart. It's negative where the gas binds, before it reacts. Only places near the reacting sites were searched.", "eV": {"r²SCAN+rVV10": -0.37, "HSE06-D3(BJ)": -0.42, "rev-vdW-DF2": -0.36, "RPBE": 0.12}, "agreement": "The slab's 3 methods with dispersion agree on the sign, and span 0.06 eV, or 16% of r²SCAN+rVV10's value. RPBE, without dispersion, has the opposite sign to r²SCAN+rVV10.", "zero_point_term_to_add_eV": {"r²SCAN+rVV10": 0.02}}, {"quantity": "reaction energy", "definition": "The energy of the path's end less that of the reactants apart. It's negative where the step releases energy. The product is the minimum in which this path ends, and may not be the lowest.", "eV": {"r²SCAN+rVV10": -3.44, "HSE06-D3(BJ)": -3.51, "rev-vdW-DF2": -3.12, "RPBE": -2.76}, "agreement": "The slab's 3 methods with dispersion agree on the sign, and span 0.39 eV, or 11% of r²SCAN+rVV10's value. RPBE, without dispersion, has the same sign as r²SCAN+rVV10.", "zero_point_term_to_add_eV": {"r²SCAN+rVV10": 0.02}}, {"quantity": "reaction energy to the lowest product found", "definition": "The energy of the same bond's splitting, to the lowest product found, which DFT relaxed from a start that was built by rule from this or a like case's product. No path to that product was calculated. This case's series take this value. In it C88 is bonded to H91, H89, H90 and Si67; Cl92 is bonded to Si62. r²SCAN+rVV10 chose that product, and in RPBE the record's other one is lower.", "eV": {"r²SCAN+rVV10": -3.5, "HSE06-D3(BJ)": -3.49, "rev-vdW-DF2": -3.11, "RPBE": -2.63}, "agreement": "The slab's 3 methods with dispersion agree on the sign, and span 0.39 eV, or 11% of r²SCAN+rVV10's value. RPBE, without dispersion, has the same sign as r²SCAN+rVV10."}], "rate_constants": {"about": "log₁₀ of rates in s⁻¹ over one saddle at one site, by harmonic transition-state theory. Each takes its method's energies, and r²SCAN+rVV10's quantum vibrations of the atoms that the zero-point terms cover, with those under 50 cm⁻¹ raised to that. The spread is that of the methods with dispersion. It isn't the whole error, since tunnelling, other paths, anharmonic motion and the other atoms' entropy are left out. None is given where a barrier is too low for the theory, or from a molecule that the method binds by under 3kT. They haven't been checked against measurements, and aren't rates of growth or etching.", "tables": [{"of": "From the gas over the saddle. It's for a free site and an ideal gas at 1 Torr, and holds while adsorbed molecules mostly desorb again. None is given where they would mostly fill the site.", "rates": [{"celsius": 25, "log10_per_second": {"r²SCAN+rVV10": 0.7, "HSE06-D3(BJ)": 0.9, "rev-vdW-DF2": 0.2, "RPBE": -7.8}, "spread_in_decades": 0.7}, {"celsius": 250, "log10_per_second": {"r²SCAN+rVV10": 1.2, "HSE06-D3(BJ)": 1.3, "rev-vdW-DF2": 0.9, "RPBE": -3.7}, "spread_in_decades": 0.4}, {"celsius": 600, "log10_per_second": {"r²SCAN+rVV10": 1.7, "HSE06-D3(BJ)": 1.7, "rev-vdW-DF2": 1.5, "RPBE": -1.2}, "spread_in_decades": 0.2}]}, {"of": "From the adsorbed complex over the saddle. The molecule can desorb instead, so this doesn't rank gases by how readily they react.", "rates": [{"celsius": 25, "log10_per_second": {"r²SCAN+rVV10": 5.0, "HSE06-D3(BJ)": 4.3, "rev-vdW-DF2": 4.5, "RPBE": null}, "spread_in_decades": 0.7}, {"celsius": 250, "log10_per_second": {"r²SCAN+rVV10": 7.7, "HSE06-D3(BJ)": 7.3, "rev-vdW-DF2": 7.4, "RPBE": null}, "spread_in_decades": 0.4}, {"celsius": 600, "log10_per_second": {"r²SCAN+rVV10": 9.2, "HSE06-D3(BJ)": 8.9, "rev-vdW-DF2": 9.0, "RPBE": null}, "spread_in_decades": 0.3}]}, {"of": "Backwards from the path's end over the saddle.", "rates": [{"celsius": 25, "log10_per_second": {"r²SCAN+rVV10": -45.7, "HSE06-D3(BJ)": -46.8, "rev-vdW-DF2": -40.8, "RPBE": -42.8}, "spread_in_decades": 6.0}, {"celsius": 250, "log10_per_second": {"r²SCAN+rVV10": -20.5, "HSE06-D3(BJ)": -21.1, "rev-vdW-DF2": -17.7, "RPBE": -18.8}, "spread_in_decades": 3.4}, {"celsius": 600, "log10_per_second": {"r²SCAN+rVV10": -7.0, "HSE06-D3(BJ)": -7.4, "rev-vdW-DF2": -5.4, "RPBE": -6.1}, "spread_in_decades": 2.0}]}]}, "states": {"about": "All of these are r²SCAN+rVV10's, unless a key names another method. An atom's number is its place in the cell, and a bonded neighbour is any atom within about 1.3 times the sum of the covalent radii, which at a saddle can be a mere contact. Energies count from the surface before the step, with any arriving gas far away. An imaginary wavenumber is from DFT's curvature along a direction that the optimiser's model gave, so its size is a lower limit. Stiff vibrations are the harmonic ones above 1300 cm⁻¹, of the atoms around the reacting bonds alone. Bader's charges are left out where their basins were doubtful, and on a slab with covalent bonds between like atoms, where their signs can mislead. Löwdin's are on another scale, and are too positive by the electrons that their orbitals miss, as their mean shows. A slab's gap and edges are those of the whole thin slab at its k-points, surface states and underside included, so they aren't the material's own. Those points omit Γ, so they can overstate even the slab's gap, and serve only to compare states. Where a molecule has no bound empty level, its LUMO is a state of its box. The dipole is the whole cell's, and is positive where its positive end is on top.", "in_order": [{"state": "the surface before the step", "is": "a minimum", "bonded_neighbours_Å": {"Si73": "Si49 2.40, Si64 2.47, Si61 2.47, Si65 2.47"}, "loewdin_charges_e": {"Si73": 0.15, "mean of all atoms": 0.04}, "gap_eV": {"r²SCAN+rVV10": 0.81, "HSE06-D3(BJ)": 1.13}, "band_edges_from_the_vacuum_eV": {"r²SCAN+rVV10": {"highest_filled": -5.11, "lowest_empty": -4.31}, "HSE06-D3(BJ)": {"highest_filled": -5.25, "lowest_empty": -4.11}}, "dipole_e_Å": -0.2}, {"state": "the arriving gas", "is": "a molecule of CH₃Cl", "lengths_Å": {"Cl92–C88": 1.78}, "stiff_vibrations_per_cm": [1375, 1478, 1480, 3066, 3168, 3169], "bonded_neighbours_Å": {"C88": "H91 1.09, H90 1.09, H89 1.09, Cl92 1.78", "Cl92": "C88 1.78"}, "loewdin_charges_e": {"C88": -0.39, "Cl92": -0.08, "mean of all atoms": 0.05}, "homo_lumo_gap_eV": {"r²SCAN+rVV10": 7.02, "HSE06-D3(BJ)": 7.53}}, {"state": "the adsorbed complex", "is": "a minimum off the path, the lowest that was found with the gas whole, which may lie at another site", "energy_eV": -0.37, "lengths_Å": {"Cl92–C88": 1.79, "Cl92–Si68": 3.56, "Cl92–Si65": 3.61}, "stiff_vibrations_per_cm": [1366, 1462, 1469, 3052, 3156, 3170], "bonded_neighbours_Å": {"Si65": "Si49 2.39, Si53 2.40, Si50 2.40, Si73 2.47", "Si68": "Si56 2.39, Si53 2.40, Si57 2.40, Si75 2.47", "C88": "H89 1.09, H90 1.09, H91 1.09, Cl92 1.79", "Cl92": "C88 1.79"}, "loewdin_charges_e": {"Si65": 0.08, "Si68": 0.07, "C88": -0.38, "Cl92": -0.05, "mean of all atoms": 0.04}, "gap_eV": {"r²SCAN+rVV10": 0.8, "HSE06-D3(BJ)": 1.13}, "dipole_e_Å": -0.03}, {"state": "the path's start", "is": "a minimum", "energy_eV": -0.31, "lengths_Å": {"Cl92–C88": 1.8, "Si73–Cl92": 2.83}}, {"state": "the saddle", "is": "a saddle", "energy_eV": 0.03, "lengths_Å": {"Cl92–C88": 2.1, "Si73–Cl92": 2.4}, "imaginary_wavenumber_per_cm": 398, "stiff_vibrations_per_cm": [1392, 1405, 3100, 3271, 3304], "bonded_neighbours_Å": {"Si73": "Cl92 2.40, Si65 2.45, Si64 2.45, Si61 2.47, Si49 2.51", "C88": "H90 1.08, H91 1.08, H89 1.08, Cl92 2.10", "Cl92": "C88 2.10, Si73 2.40"}, "loewdin_charges_e": {"Si73": 0.24, "C88": -0.37, "Cl92": -0.07, "mean of all atoms": 0.04}, "gap_eV": {"r²SCAN+rVV10": 0.79, "HSE06-D3(BJ)": 1.11}, "dipole_e_Å": 0.06}, {"state": "the path's end", "is": "a minimum", "energy_eV": -3.44, "lengths_Å": {"Cl92–C88": 4.62, "Si73–Cl92": 2.08}, "stiff_vibrations_per_cm": [1440, 1443, 3015, 3099, 3101], "bonded_neighbours_Å": {"Si73": "Cl92 2.08, Si65 2.46, Si64 2.46, Si61 2.46, Si49 2.63", "C88": "H91 1.09, H89 1.09, H90 1.09, Si67 1.89", "Cl92": "Si73 2.08"}, "loewdin_charges_e": {"Si73": 0.4, "C88": -0.72, "Cl92": -0.23, "mean of all atoms": 0.04}, "gap_eV": {"r²SCAN+rVV10": 0.71, "HSE06-D3(BJ)": 1.03}, "dipole_e_Å": -0.21, "other_bonds_since_the_reactants": "Si67–C88 formed"}]}, "structures": {"about": "Positions in Å of the reacting groups and the atoms that hold them, with the vacuum along +z. The minima and saddles are r²SCAN+rVV10's. The slab is periodic in its plane, so two bonded atoms may be printed a cell apart.", "the path's start": "Si49 -2.21 7.69 13.32; Si61 -4.32 7.69 14.46; Si64 -1.17 5.88 14.46; Si65 -1.17 9.51 14.46; Si67 2.23 7.69 15.01; Si73 -2.22 7.69 15.74; C88 0.07 7.66 18.25; H89 0.55 7.62 19.23; H90 0.31 6.79 17.66; H91 0.34 8.57 17.72; Cl92 -1.70 7.68 18.53", "the saddle": "Si49 -2.22 7.69 13.30; Si61 -4.28 7.69 14.49; Si64 -1.19 5.90 14.46; Si65 -1.19 9.48 14.46; Si67 2.24 7.69 14.93; Si73 -2.19 7.69 15.80; C88 0.52 7.69 17.28; H89 1.15 7.63 18.16; H90 0.42 6.80 16.69; H91 0.47 8.65 16.78; Cl92 -1.42 7.69 18.07", "the path's end": "Si49 -2.22 7.69 13.30; Si61 -4.24 7.69 14.53; Si64 -1.23 5.93 14.53; Si65 -1.23 9.45 14.53; Si67 2.22 7.69 14.68; Si73 -2.22 7.69 15.93; C88 2.23 7.68 16.56; H89 2.82 6.85 16.94; H90 1.21 7.59 16.95; H91 2.65 8.61 16.95; Cl92 -2.16 7.69 18.01"}, "notes_on_the_results": {"doubts": ["The (2×2) pattern is a model of the real face's larger 7×7 reconstruction.", "The program warned of the lowest product in HSE06-D3(BJ) (dispersion reference change)."]}, "run_times": ["search for the step's paths with the learned potential PET-MAD and D3(BJ) (92 atoms): 1,314 s on 16 vCPUs (AMD EPYC).", "starts for a second search with the learned potential PET-MAD and D3(BJ) (92 atoms): 279 s on 8 vCPUs (AMD EPYC).", "searches for saddles and their ends with a learned potential, and not DFT (92 atoms): 44 s on one shared H100.", "r²SCAN+rVV10 relaxation, with the learned potential PET-MAD choosing the steps, 10 runs (87 to 92 atoms): 41 to 392 s each on 16 vCPUs (AMD EPYC, AMD EPYC 9755, Intel Xeon, Intel Xeon 6975P-C).", "r²SCAN+rVV10 single point, with a search for lower electronic states, 13 runs (87 to 92 atoms): 107 to 581 s each on 16 vCPUs (AMD EPYC, AMD EPYC 9755, Intel Xeon, Intel Xeon 6975P-C).", "r²SCAN+rVV10 relaxation of a molecule in the DFT code, with the learned potential PET-MAD choosing the steps (5 atoms): 14 s on 8 vCPUs (AMD EPYC).", "r²SCAN+rVV10 single point of a molecule in the DFT code, with a search for lower electronic states (5 atoms): 18 s on 8 vCPUs (AMD EPYC).", "r²SCAN+rVV10 search for saddles and their ends in the DFT code, with the learned potential PET-MAD choosing the steps (92 atoms): 2,101 s on 16 vCPUs (Intel Xeon).", "rev-vdW-DF2 single point, with a search for lower electronic states, 2 runs (87 to 92 atoms): 90 to 469 s each on 16 vCPUs (AMD EPYC, AMD EPYC 9755).", "RPBE single point, with a search for lower electronic states, 2 runs (87 to 92 atoms): 189 to 303 s each on 16 vCPUs (AMD EPYC 9755, Intel Xeon).", "HSE06-D3(BJ) single point, with a search for lower electronic states (92 atoms): 33 s on one H100.", "rev-vdW-DF2 single point of a molecule in the DFT code, with a search for lower electronic states (5 atoms): 15 s on 8 vCPUs (AMD EPYC).", "RPBE single point of a molecule in the DFT code, with a search for lower electronic states (5 atoms): 9 s on 8 vCPUs (AMD EPYC).", "HSE06-D3(BJ) single point of a molecule in the DFT code, with a search for lower electronic states (5 atoms): 23 s on 8 vCPUs (Intel Xeon).", "HSE06-D3(BJ) single point, with a search for lower electronic states (87 atoms): 375 s on 16 vCPUs (AMD EPYC).", "rev-vdW-DF2 single points on 3 structures in the DFT code, with a search for lower electronic states (92 atoms): 830 s on 16 vCPUs (Intel Xeon).", "RPBE single points on 3 structures in the DFT code, with a search for lower electronic states (92 atoms): 547 s on 16 vCPUs (Intel Xeon).", "HSE06-D3(BJ) single points on 3 structures in the DFT code, with a search for lower electronic states (92 atoms): 49 s on one H100.", "r²SCAN+rVV10 force constants by finite differences in the DFT code, 4 runs (87 to 92 atoms): 659 to 1,270 s each on 16 vCPUs (AMD EPYC 9755, Intel Xeon 6975P-C).", "r²SCAN+rVV10 force constants by finite differences in the DFT code (5 atoms): 63 s on 8 vCPUs (AMD EPYC)."]}